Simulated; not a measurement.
{"formula": "Na3WO4F", "space_group": "Pnma", "property": "effective masses", "method": {"name": "r²SCAN without spin–orbit coupling or phonons, as the bare bands' conductivity masses, averaged over each edge's carriers at 300 K", "program": "The DFT code and BoltzTraP2 26.3.1", "known_error": "We have no test on bands as narrow as its holes', whose masses depend strongly on the functional, and whose real carriers often hop as small polarons, while in our tests the electrons' masses of 12 semiconductors were 8% off HSE06's."}, "notes": ["A carrier's mass is the harmonic mean over directions.", "The distance to the next band is the least at one k-point, among the states within 0.1 eV of the edge.", "Values are capped at 50 mₑ. A heavier mass is only rough, and the interpolation's noise can make it far too light.", "Coordinates of k are in the reciprocal axes of the conventional cell.", "The remaining notes are on the crystal's structure and ground state.", "In a wide-gap oxide of Ti, V, Nb, Ta, Mo or W, the gap in r²SCAN is typically 0 to 15% below the measured edge of absorption, by our tests."], "caution": "Some of these results are doubtful; see the notes after them.", "structure": {"cell": {"a": 5.551, "b": 7.505, "c": 12.834}, "sites": [["Na", "4c", 0.2252, 0.25, 0.1079], ["Na", "8d", 0.2234, 0.5414, 0.8199], ["W", "4c", 0.2091, 0.25, 0.5844], ["O", "4c", 0.3244, 0.25, 0.4553], ["O", "4c", 0.3872, 0.25, 0.9205], ["O", "8d", 0.1887, 0.5567, 0.1512], ["F", "4c", 0.0051, 0.25, 0.2686]], "relaxed_in": "r²SCAN", "starting_structure": "a calculated one from the Materials Project"}, "values": {"electron_mass_mₑ": 0.64, "electron_masses_by_direction_mₑ": {"along b": 0.6, "along c": 0.62, "along a": 0.71}, "electron_density_of_states_mass_mₑ": 0.64, "effective_density_of_conduction_states_at_300_K_per_cm3": 1.3e+19, "conduction_bottom_at": "Γ", "distance_to_the_next_conduction_band_eV": 0.53, "hole_mass_mₑ": 5.3, "hole_masses_by_direction_mₑ": {"along a": 1.9, "along c": 41, "along b": "over 50"}, "hole_density_of_states_mass_mₑ": 9.0, "effective_density_of_valence_states_at_300_K_per_cm3": 6.7e+20, "valence_top_at": "Γ", "distance_to_the_next_valence_band_eV": 0.0}, "ground_state": {"method": "r²SCAN", "program": "dft", "energy_above_hull_meV_per_atom": 19, "magnetic_order": "none"}, "notes_on_the_results": {"notes": ["Holes, whose edge lies at Γ: 1.91 mₑ along a, 41.4 along c and 77 along b, with a harmonic mean of 5.35. Their density-of-states mass, with all bands and valleys, is 8.97 mₑ. At the edge's own wavevector, the next band lies 0.04 eV lower. Among the states within 0.1 eV of the edge, that vertical distance falls to zero.", "HSE06 puts the valence top near k = (0.5, 0.44, 0), so the holes' masses may differ from these."]}, "run_times": {"this_property": ["r²SCAN single point with band energies, 6 runs (36 atoms, 16 k-points): from 12 s (bands at 28 k-points) to 95 s (bands at 320 k-points) on 16 vCPUs (AMD EPYC), summing to 4.2 min.", "BoltzTraP2, band interpolation and Boltzmann transport (36 atoms, 18 bands, 283 irreducible k-points): 16 s on 4 vCPUs (AMD EPYC).", "Together these used 67 vCPU-minutes."]}}